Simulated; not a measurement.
{"formula": "Na2SrGdF8", "space_group": "I-4m2", "property": "magnetic ground state among collinear orders", "method": {"name": "r²SCAN", "program": "dft", "known_error": "On compounds whose moments are Gd's in our tests, it told rightly whether a magnet has a net moment or is an antiferromagnet in 74 of 88, and gave a net moment to 14 of the 68 antiferromagnets. Its competing phases and elements may have used any of our builds. Put on one zero, their energies agreed within 0.13 meV per atom in nine of ten, but about one magnetic run in fifty ended in another state."}, "notes": ["The moments are spins alone, and a site's is that within a sphere whose radius is about 0.4 of its atom's shortest bond.", "The polarisation is averaged over about 0.1 eV.", "Without a U, r²SCAN can turn an insulating oxide or halide with moments into a metal.", "r²SCAN can choose the wrong magnetic order in a metal."], "caution": "Some of these results are doubtful; see the notes after them.", "structure": {"cell": {"a": 5.504, "c": 11.239}, "sites": [["Na", "2a", 0, 0, 0], ["Na", "2c", 0, 0.5, 0.25], ["Sr", "2b", 0, 0, 0.5], ["Gd", "2d", 0, 0.5, 0.75], ["F", "16j", 0.2365, 0.2584, 0.8684]], "relaxed_in": "r²SCAN", "starting_structure": "a calculated one from the Alexandria database"}, "values": {"magnetic_order": "ferromagnetic", "kind_of_order_is_decided_in_this_method": false, "net_moment_μB_per_formula_unit": 6.0, "magnetisation_T": 0.41, "site_moments_μB": {"Gd": 6.72, "F": -0.11}, "spin_polarisation_at_fermi_level_percent": 99, "whole_band_gap_of_the_insulating_spin_eV": 5.7, "list_of_orders": [{"order": "parallel spins", "energy_meV_per_magnetic_atom": 0}, {"order": "spins opposed in none of the Gd–Gd pairs at 5.50 Å and all at 6.84 Å", "energy_meV_per_magnetic_atom": 9.1}, {"order": "spins opposed in 1/4 of the Gd–Gd pairs at 5.50 Å and 1/4 at 6.84 Å", "energy_meV_per_magnetic_atom": 11.9}, {"order": "spins opposed in half of the Gd–Gd pairs at 5.50 Å and half at 6.84 Å", "energy_meV_per_magnetic_atom": 28}, {"order": "spins opposed in all of the Gd–Gd pairs at 5.50 Å and half at 6.84 Å", "energy_meV_per_magnetic_atom": 38}]}, "ground_state": {"method": "r²SCAN", "program": "dft", "energy_above_hull_meV_per_atom": 67}, "notes_on_the_results": {"notes": ["By their coarse meshes of k-points, the list's energies can be several meV off.", "The magnetic order is undecided, since the lowest states are too close to rank with confidence. One of them has opposed spins and no net moment, and the values are for another.", "This is the lowest state found from seven collinear starts. The list's distances and energies, per Gd, are from rougher runs with fewer k-points, on the structure relaxed from parallel spins. With the two compared states relaxed and with the full k-points, the best other state (spins opposed in 1/4 of the pairs at 5.50 Å and 1/4 at 6.84 Å) lies 0.6 meV per Gd higher.", "The best other state, which lay at +11.9 meV per Gd in the rougher runs, has relaxed into a structure that differs from the ground state's by a strain of up to 3.0% and shifts of up to 0.03 Å. A start with parallel spins that is relaxed from there reaches no clearly lower form.", "The ground state's Fermi level lies about 0.3 eV below a gap of about 5.3 eV, with 1 hole between them for every 12 atoms. It is a half-metal, with its gap in the minority spin."]}}